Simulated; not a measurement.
{"material": "amorphous Ge₁₈Te₄₄Se₃₈", "nominal_atomic_percent": {"Ge": 18.0, "Se": 38.0, "Te": 44.0}, "how_its_cells_were_made": "A learned potential (a NEP) cooled 6 melts of about 100 atoms (starting temperature 1200 K) at 0.7 K/ps, under 0.3 GPa, and another, PET-MAD, annealed them. VASP, in r²SCAN+rVV10 without spin, then relaxed each glass's atoms and volume at 0 K. The melts were cooled under a load, which was chosen to bring six trial glasses near their measured densities. So fast a quench leaves more disorder than a real glass has, and the composition may really crystallise or unmix.", "cell": "Number 3 of 6. One cell's values scatter about the glass's.", "atoms_in_the_cell": {"Ge": 18, "Se": 38, "Te": 44}, "structure": {"method": "A learned potential's quench, last relaxed in r²SCAN+rVV10 by our DFT code.", "cubic_cell_side_angstrom": 14.966, "positions_angstrom": {"Ge": [[8.11, 0.54, 12.14], [3.17, 11.14, 14.68], [0.31, 8.82, 14.29], [9.24, 8.33, 13.46], [1.38, 2.44, 1.85], [11.95, 5.41, 8.81], [10.13, 7.97, 7.5], [7.41, 2.65, 9.53], [6.55, 3.91, 12.87], [8.87, 5.3, 0.42], [8.3, 13.6, 4.79], [8.9, 11.44, 8.08], [12.77, 2.4, 8.83], [1.61, 0.19, 6.04], [14.13, 14.6, 8.69], [2.56, 14.5, 14.63], [12.29, 8.78, 13.48], [7.48, 10.83, 11.57]], "Se": [[9.73, 6.16, 8.96], [7.84, 3.49, 7.33], [13.39, 7.9, 0.44], [5.84, 0.84, 9.63], [11.06, 4.58, 1.04], [2.47, 14.16, 4.04], [6.38, 1.58, 13.42], [4.67, 4.93, 13.85], [0.11, 1.83, 8.86], [6.81, 0.09, 3.7], [11.83, 0.23, 8.84], [8.67, 4.92, 13.05], [14.85, 13.21, 10.51], [1.18, 10.41, 0.83], [3.8, 12.97, 1.06], [12.32, 3.89, 10.62], [3.09, 0.16, 7.89], [5.64, 11.32, 10.12], [6.31, 4.5, 10.55], [14.72, 13.75, 6.54], [7.31, 14.14, 10.38], [9.45, 11.48, 10.41], [9.33, 2.13, 10.84], [11.03, 11.74, 7.19], [8.75, 7.64, 0.75], [14.16, 9.62, 12.31], [0.31, 13.78, 14.74], [7.34, 8.48, 12.03], [7.25, 3.88, 1.54], [13.58, 7.02, 8.68], [11.0, 7.1, 12.41], [3.07, 1.74, 0.31], [10.51, 10.34, 13.81], [2.63, 11.78, 12.44], [12.56, 0.6, 12.41], [14.88, 0.74, 2.78], [0.02, 4.17, 0.91], [12.08, 3.76, 7.02]], "Te": [[2.93, 3.4, 3.76], [2.24, 9.06, 9.91], [12.21, 9.4, 8.21], [2.1, 7.13, 13.51], [9.53, 13.86, 13.58], [9.01, 1.06, 1.78], [10.82, 7.35, 5.09], [3.11, 10.53, 6.04], [0.99, 6.19, 2.08], [13.54, 0.77, 14.86], [13.51, 10.37, 5.06], [9.02, 5.56, 3.97], [4.37, 12.82, 5.14], [6.18, 2.08, 5.96], [3.11, 6.18, 5.58], [5.27, 5.5, 1.45], [7.13, 13.07, 7.09], [6.3, 6.15, 4.62], [1.54, 11.21, 8.22], [3.7, 14.08, 12.33], [13.62, 2.32, 4.38], [10.74, 14.46, 5.1], [12.67, 13.12, 11.82], [2.42, 5.8, 9.78], [4.04, 9.03, 2.54], [6.31, 8.9, 4.04], [14.25, 6.16, 4.26], [14.16, 12.27, 3.2], [8.13, 11.81, 2.9], [4.52, 5.84, 7.89], [0.8, 3.22, 12.47], [7.4, 12.12, 13.88], [0.62, 8.5, 4.96], [1.04, 2.86, 5.83], [3.84, 2.64, 7.63], [0.04, 5.82, 12.07], [4.95, 8.96, 9.38], [10.81, 2.34, 14.85], [3.1, 3.28, 10.95], [7.84, 9.15, 7.4], [10.5, 10.45, 3.06], [12.13, 11.89, 1.36], [4.88, 9.18, 14.84], [10.05, 1.99, 4.14]]}}, "density": {"method": "The volume that VASP's r²SCAN+rVV10 gave after the learned potential's quench.", "known_error": "It was about 4% under the measured density in 32 chalcogenide glasses and films.", "g_per_cm3": 4.92}, "thermal_conductivity": {"method": "Calculated by the harmonic theory of Allen and Feldman, in r²SCAN+rVV10 without spin, by our plane-wave PAW DFT code. That relaxed the cell's atoms again at its volume, to 0.003 eV/Å, and found its force constants by perturbation theory, at 300 eV and Γ. They were interpolated to 4×4×4 wavevectors. The long-ranged forces of the Born charges are left out in this cell, where the filled and empty levels at that k-point, which may be a defect's, lie within 0.5 eV, and the levels there are smeared by 0.05 eV. A mode's diffusivity sums its couplings to the others by the heat flux, and we gave that sum's delta function a Gaussian's standard deviation of 0.31 meV, which is four spacings of the lower half of the modes. The modes have Bose–Einstein statistics, and the structure is frozen at every temperature. Anharmonicity, the long free paths of sound waves, any electrons' heat and a film's interfaces are left out.", "known_error": "It usually reads low, and it failed its check on changes. For about 35 chalcogenide glasses and films at room temperature, it gave a median of about 0.75 of the measured value, and 0.6 to 1.15 for eight in ten. Most bulk selenides read about 0.7, as did Ge₂Sb₂Te₅, the best-measured film, while one laboratory's films and two Te-rich glasses mostly read high. It followed the changes among bulk Ge–Ga–Se glasses, but among like tellurides it did worse than assuming none. Other temperatures are unchecked, and many such glasses soften or crystallise below 600 K.", "cautions": ["Some of these results are doubtful; see the notes after them."], "at_300_k_w_per_m_k": 0.12, "along_x_y_and_z_at_300_k_w_per_m_k": [0.12, 0.131, 0.11], "by_temperature_w_per_m_k": {"100 K": 0.114, "150 K": 0.118, "200 K": 0.119, "250 K": 0.12, "300 K": 0.12, "400 K": 0.121, "500 K": 0.121, "600 K": 0.121}, "notes_on_the_results": {"cautions": ["In this cell, some interpolated modes away from Γ are imaginary, and are left out."]}}, "run_times": ["r²SCAN+rVV10 relaxation, perturbation theory and Allen–Feldman sums in our DFT code (100 atoms): 2,907 s on 16 vCPUs (AMD EPYC)."]}